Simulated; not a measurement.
{"material": "amorphous SiO₂/largely crystalline HfO₂ with an oxide layer of 50% Sm and 50% Ti", "family": "dipole layers between amorphous silica and largely crystalline hafnia", "design": {"dopant": "Ti", "codopant": "Sm", "share": 50}, "added_cations_1e14_per_cm2": {"Sm": 3.63, "Ti": 3.63}, "method": "Learned potentials made this structure. NEP89 quenched the two films, and PET-MAD relaxed them, and then, with every mass set to 25 u, melted the middle of the stack at 5000 K, held it at 3200 K for 4.5 ps, cooled it to 1400 K in 9 ps and then to 100 K, and relaxed it. r²SCAN in our DFT code at 500 eV (PAW, Γ point, dipole correction) then relaxed it for up to 12 steps, towards 0.12 eV/Å. Atoms tagged 0 stayed where the potentials put them, and those tagged 2 moved as one body. The undoped stacks' and crystalline oxides' values were calculated beforehand in our DFT code, with the same PAW files. A threshold shift is the vacuum step of a blank, which is the same stack with a layer of HfO₂, less this stack's. The learned potential is poor for open 4f shells, so it melted Y in place of Sm, and only the DFT relaxation tells the two apart. There Sm is trivalent, with its 4f electrons held in the core, so their levels are left out of the gap.", "check_against_measurements": "This method missed its check: for six elements, differences between mean shifts were 0.32 V off, where 0.25 was allowed and predicting no change gives 0.44. That supports a large change's direction, and not its size. The other quantities are unchecked. No measured shift was compared for Sm. Measured with Ti alone, in other stacks: about +0.25 V for 1 nm of its oxide (Maeng et al., Applied Physics Letters 96, 082905, 2010).", "limits": "There is no silicon channel, gate metal or fixed charge, and the layer was put at the interface by hand. The potentials have no explicit long-range electrostatics. PET-MAD's energies favour large dipoles more than r²SCAN's do, so it probably exaggerates differences between layers. The slab's free faces can set its gap. The melt's height is fixed by an assumed volume for each oxide, which the added thickness mostly repeats.", "note": "This is one small glass. Its step scatters from glass to glass by 0.6 to 1.2 V, depending on the layer, so only the mean of many is a prediction. A state's shares are as our DFT code divides it among the atoms, and another division would give other shares.", "caution": "Some of these results are doubtful; see the notes after them.", "zero_of_the_shifts": "The blank only adds HfO₂ to HfO₂, which should shift nothing, yet its vacuum step lies 0.26 ± 0.05 V from that of the stack with no layer, for an unknown cause. So the zero of these shifts is unsure by about that much, and those from the blank were mostly more negative than the measured ones. This layer's mean shift is negative from the blank and positive from the stack with no layer, so the calculation doesn't show which way it moves a threshold.", "threshold_shift_of_all_cells_V": {"mean": -0.202, "standard_error": 0.065, "cells": 126, "mean_from_the_stack_with_no_layer": 0.062}, "r2SCAN": {"vacuum_step_hafnia_less_silica_eV": -1.267, "slab_gap_eV": 3.169, "highest_filled_state_shares": {"Si": 0.03, "O": 0.95, "Hf": 0.0, "Ti": 0.0, "Sm": 0.02}, "lowest_empty_state_shares": {"Si": 0.01, "O": 0.19, "Hf": 0.02, "Ti": 0.77, "Sm": 0.01}, "threshold_shift_V": -0.646, "largest_force_left_eV_per_angstrom": 0.093, "dopants": {"Sm": {"effective_coordination_number": 5.64, "oxygen_bond_angstrom": 2.354, "share_of_its_oxygens_on_Si": 0.7, "share_of_its_oxygens_on_Hf": 0.4}, "Ti": {"effective_coordination_number": 4.6, "oxygen_bond_angstrom": 1.869, "share_of_its_oxygens_on_Si": 0.47, "share_of_its_oxygens_on_Hf": 0.42}}, "Si_O_Si_bridges": 39, "oxygens_on_one_Si": 18, "O_O_bonds": 0}, "structure_from_the_learned_potentials": {"cell_angstrom": [10.5, 10.5, 29.0], "elements": "Si Si O O O O Si Si O Si Si Si O O Si O O O O O Si Si Si O Si Si O O Si Si O Si O O O O O Si Si O O O O O O O O O O O Si O Si O O O Si O O O Si O O O O O O O O Si Si O O O O O O O O Hf Hf O Hf Hf O O Hf O O Hf Hf O O O Hf O O O O O O O Hf O O Hf Hf Hf Hf O O Hf Hf O O O Hf Hf O O O O O O Hf O O Hf Hf O O O O Hf O O Hf O O O Hf O Hf O O O O O Ti O O O Ti Sm O Ti O Sm O Ti O O O Sm Sm O", "tags": "0101000101110111110101010110000011101111000110111011010110100001100110101222221122222221122112121212111111122221122122211121221212122111112211111111111111111111111111", "positions_angstrom": [[0.085, 1.847, 6.228], [0.967, 8.002, 9.185], [5.733, 1.923, 8.891], [9.328, 2.335, 12.127], [9.48, 2.924, 5.597], [9.494, 8.159, 6.168], [8.336, 3.964, 6.224], [4.061, 0.951, 13.354], [6.788, 7.422, 5.938], [2.97, 2.899, 11.339], [6.86, 2.108, 10.067], [4.226, 3.428, 15.035], [6.843, 3.628, 5.649], [3.717, 7.103, 11.941], [4.959, 7.444, 11.004], [1.999, 7.886, 14.383], [6.032, 8.348, 11.79], [3.803, 1.566, 11.866], [8.656, 5.58, 6.119], [10.068, 7.609, 13.016], [0.212, 9.227, 6.519], [10.451, 3.293, 11.365], [4.4, 2.756, 8.496], [10.422, 4.702, 12.157], [8.275, 7.118, 6.6], [8.87, 6.924, 9.566], [0.861, 8.583, 10.726], [4.267, 8.167, 5.157], [3.259, 9.254, 5.907], [3.869, 7.798, 8.275], [1.657, 8.867, 5.796], [5.261, 3.991, 5.91], [6.916, 5.694, 12.402], [8.215, 5.59, 10.144], [3.053, 10.17, 13.622], [4.216, 2.88, 5.285], [6.556, 6.38, 15.352], [7.819, 2.078, 12.795], [6.819, 5.224, 10.854], [3.532, 3.145, 9.814], [1.594, 2.156, 5.679], [10.28, 0.24, 6.032], [2.362, 7.375, 8.703], [4.632, 8.222, 9.612], [2.948, 4.367, 15.441], [8.092, 7.309, 8.22], [8.286, 1.697, 9.407], [3.041, 4.197, 12.233], [6.703, 3.624, 10.621], [3.715, 9.208, 7.477], [10.191, 4.763, 13.771], [8.8, 8.082, 10.71], [5.203, 6.975, 5.836], [5.558, 6.036, 10.324], [8.313, 3.641, 7.804], [9.551, 9.971, 12.308], [10.028, 8.566, 11.685], [0.012, 2.103, 7.83], [10.426, 6.747, 9.155], [4.516, 6.73, 7.276], [3.172, 1.799, 5.956], [5.078, 5.465, 5.21], [3.427, 1.845, 7.567], [1.341, 2.443, 11.415], [10.045, 3.581, 9.854], [3.462, 0.288, 5.4], [4.916, 3.97, 7.522], [8.782, 5.264, 14.316], [6.968, 1.315, 11.56], [9.313, 2.744, 8.698], [3.151, 8.972, 14.74], [0.502, 9.185, 8.138], [2.723, 9.636, 16.161], [4.395, 4.271, 22.031], [1.918, 2.516, 23.788], [4.727, 6.021, 23.842], [9.977, 2.514, 23.843], [1.918, 6.018, 23.789], [5.91, 1.405, 18.362], [9.633, 6.109, 18.225], [3.284, 9.518, 22.315], [7.167, 9.519, 23.787], [5.872, 7.767, 23.417], [0.621, 4.263, 23.418], [4.395, 0.769, 22.031], [1.867, 7.768, 21.83], [0.62, 7.764, 23.417], [10.307, 9.441, 15.344], [2.42, 2.387, 17.127], [0.623, 0.764, 23.418], [8.535, 9.517, 22.315], [0.478, 4.554, 17.58], [3.304, 0.597, 18.308], [9.647, 0.765, 22.03], [4.263, 2.592, 18.169], [7.117, 7.764, 21.83], [3.065, 5.992, 20.251], [1.918, 9.516, 23.788], [0.133, 8.162, 18.752], [7.169, 6.019, 23.79], [8.268, 4.72, 18.026], [0.696, 0.093, 18.148], [7.256, 4.398, 19.656], [8.21, 0.17, 17.668], [5.794, 9.48, 19.65], [1.725, 7.622, 19.768], [1.622, 4.198, 19.596], [3.284, 6.02, 22.316], [5.87, 0.767, 23.418], [4.726, 9.517, 23.842], [7.165, 2.516, 23.787], [4.291, 9.284, 18.357], [9.591, 9.175, 17.348], [9.978, 6.015, 23.84], [1.867, 4.267, 21.832], [3.13, 4.438, 18.241], [8.534, 2.514, 22.316], [8.534, 6.015, 22.315], [4.724, 2.52, 23.843], [8.328, 9.468, 20.205], [3.188, 2.491, 20.096], [8.199, 7.787, 17.967], [9.645, 4.263, 22.031], [7.994, 2.498, 20.117], [3.284, 2.519, 22.315], [7.117, 0.766, 21.831], [0.62, 2.498, 19.733], [5.869, 4.268, 23.419], [1.193, 3.599, 16.033], [7.114, 4.268, 21.832], [8.422, 6.139, 20.142], [1.867, 0.769, 21.83], [9.645, 7.766, 22.028], [7.067, 7.812, 19.655], [7.233, 9.125, 15.151], [5.536, 4.106, 18.679], [7.325, 0.647, 19.551], [5.028, 4.544, 14.191], [4.396, 7.769, 22.029], [9.977, 9.514, 23.842], [1.81, 0.936, 19.772], [0.546, 5.879, 19.758], [4.435, 5.927, 18.73], [5.896, 6.153, 20.05], [5.288, 9.75, 16.718], [0.013, 3.263, 14.34], [5.095, 2.719, 16.22], [0.691, 1.484, 15.753], [6.94, 5.086, 14.058], [3.108, 7.596, 18.295], [2.744, 9.461, 20.158], [3.508, 2.137, 14.327], [0.194, 7.643, 14.764], [3.135, 5.886, 13.533], [5.57, 7.463, 17.825], [1.836, 0.603, 16.826], [0.858, 5.636, 14.496], [10.368, 0.88, 13.839], [5.539, 0.505, 13.805], [6.032, 7.988, 15.935], [10.078, 7.147, 16.418], [7.138, 3.263, 13.561], [4.466, 8.029, 14.829], [6.598, 0.751, 16.062], [7.166, 9.606, 12.936], [8.177, 1.006, 13.991]]}, "structure_after_r2SCAN": {"cell_angstrom": [10.5, 10.5, 29.0], "elements": "Si Si O O O O Si Si O Si Si Si O O Si O O O O O Si Si Si O Si Si O O Si Si O Si O O O O O Si Si O O O O O O O O O O O Si O Si O O O Si O O O Si O O O O O O O O Si Si O O O O O O O O Hf Hf O Hf Hf O O Hf O O Hf Hf O O O Hf O O O O O O O Hf O O Hf Hf Hf Hf O O Hf Hf O O O Hf Hf O O O O O O Hf O O Hf Hf O O O O Hf O O Hf O O O Hf O Hf O O O O O Ti O O O Ti Sm O Ti O Sm O Ti O O O Sm Sm O", "tags": "0101000101110111110101010110000011101111000110111011010110100001100110101222221122222221122112121212111111122221122122211121221212122111112211111111111111111111111111", "positions_angstrom": [[0.085, 1.847, 6.228], [0.974, 7.988, 9.153], [5.733, 1.923, 8.891], [9.426, 2.344, 12.084], [9.48, 2.924, 5.597], [9.494, 8.159, 6.168], [8.336, 3.964, 6.224], [4.258, 0.877, 13.275], [6.788, 7.422, 5.938], [3.052, 2.83, 11.33], [6.876, 2.1, 10.066], [4.437, 3.345, 14.967], [6.843, 3.628, 5.649], [3.691, 7.116, 11.818], [4.978, 7.415, 10.945], [2.194, 7.879, 14.352], [6.068, 8.271, 11.731], [3.928, 1.508, 11.806], [8.656, 5.58, 6.119], [10.207, 7.586, 12.992], [0.212, 9.227, 6.519], [10.552, 3.277, 11.327], [4.4, 2.756, 8.496], [10.59, 4.674, 12.13], [8.275, 7.118, 6.6], [8.887, 6.91, 9.554], [0.96, 8.538, 10.688], [4.267, 8.167, 5.157], [3.259, 9.254, 5.907], [3.869, 7.798, 8.275], [1.657, 8.867, 5.796], [5.261, 3.991, 5.91], [7.028, 5.659, 12.407], [8.247, 5.566, 10.121], [3.23, 10.109, 13.515], [4.216, 2.88, 5.285], [6.697, 6.27, 15.368], [7.958, 2.026, 12.783], [6.865, 5.202, 10.862], [3.54, 3.147, 9.806], [1.594, 2.156, 5.679], [10.28, 0.24, 6.032], [2.362, 7.375, 8.703], [4.697, 8.21, 9.561], [3.16, 4.252, 15.419], [8.092, 7.309, 8.22], [8.297, 1.692, 9.392], [3.138, 4.091, 12.259], [6.732, 3.606, 10.633], [3.715, 9.208, 7.477], [10.384, 4.735, 13.75], [8.87, 8.045, 10.736], [5.203, 6.975, 5.836], [5.585, 5.985, 10.335], [8.313, 3.641, 7.804], [9.749, 9.959, 12.202], [10.162, 8.515, 11.656], [0.012, 2.103, 7.83], [10.432, 6.735, 9.117], [4.516, 6.73, 7.276], [3.172, 1.799, 5.956], [5.078, 5.465, 5.21], [3.427, 1.845, 7.567], [1.417, 2.368, 11.425], [10.106, 3.57, 9.83], [3.462, 0.288, 5.4], [4.916, 3.97, 7.522], [8.968, 5.245, 14.273], [7.065, 1.305, 11.552], [9.313, 2.744, 8.698], [3.377, 8.941, 14.661], [0.502, 9.185, 8.138], [3.021, 9.638, 16.073], [4.839, 4.236, 21.952], [2.362, 2.481, 23.71], [5.172, 5.986, 23.764], [10.421, 2.479, 23.765], [2.363, 5.983, 23.711], [6.286, 1.379, 18.3], [10.038, 6.088, 18.23], [3.729, 9.483, 22.237], [7.611, 9.484, 23.709], [6.316, 7.732, 23.339], [1.065, 4.228, 23.34], [4.839, 0.734, 21.953], [2.311, 7.734, 21.752], [1.064, 7.729, 23.338], [10.552, 9.41, 15.307], [2.655, 2.388, 17.207], [1.067, 0.729, 23.34], [8.98, 9.482, 22.237], [0.847, 4.518, 17.602], [3.698, 0.57, 18.213], [10.091, 0.73, 21.952], [4.633, 2.573, 18.11], [7.562, 7.729, 21.752], [3.517, 5.959, 20.173], [2.362, 9.481, 23.71], [0.576, 8.126, 18.707], [7.613, 5.984, 23.712], [8.66, 4.708, 17.943], [1.06, 0.07, 18.111], [7.667, 4.358, 19.575], [8.588, 0.132, 17.607], [6.22, 9.466, 19.598], [2.167, 7.58, 19.696], [2.042, 4.165, 19.517], [3.728, 5.985, 22.237], [6.314, 0.732, 23.34], [5.171, 9.482, 23.764], [7.609, 2.481, 23.709], [4.692, 9.266, 18.334], [9.987, 9.152, 17.341], [10.422, 5.98, 23.762], [2.311, 4.232, 21.754], [3.556, 4.432, 18.161], [8.978, 2.479, 22.238], [8.979, 5.98, 22.237], [5.169, 2.486, 23.765], [8.761, 9.448, 20.121], [3.607, 2.46, 20.024], [8.623, 7.759, 17.95], [10.089, 4.228, 21.953], [8.407, 2.466, 20.033], [3.729, 2.484, 22.237], [7.561, 0.731, 21.753], [1.031, 2.478, 19.741], [6.314, 4.233, 23.341], [1.422, 3.539, 16.021], [7.559, 4.234, 21.754], [8.855, 6.1, 20.077], [2.312, 0.734, 21.752], [10.09, 7.731, 21.95], [7.476, 7.792, 19.598], [7.505, 8.99, 15.053], [5.947, 4.057, 18.614], [7.727, 0.621, 19.469], [5.213, 4.464, 14.121], [4.84, 7.734, 21.95], [10.421, 9.48, 23.764], [2.214, 0.922, 19.706], [0.99, 5.854, 19.733], [4.875, 5.895, 18.657], [6.329, 6.108, 19.98], [5.593, 9.698, 16.625], [0.195, 3.238, 14.329], [5.337, 2.669, 16.143], [1.005, 1.456, 15.718], [7.126, 5.031, 14.062], [3.53, 7.57, 18.212], [3.194, 9.434, 20.075], [3.717, 2.038, 14.291], [0.404, 7.631, 14.738], [3.324, 5.866, 13.525], [5.99, 7.476, 17.797], [2.182, 0.609, 16.786], [1.053, 5.606, 14.461], [10.702, 0.888, 13.698], [5.732, 0.429, 13.715], [6.263, 7.964, 15.86], [10.454, 7.119, 16.414], [7.313, 3.183, 13.628], [4.692, 7.996, 14.728], [6.956, 0.77, 15.96], [7.408, 9.474, 12.805], [8.408, 0.946, 13.93]]}, "notes_on_the_results": {"known_limit": "Where our DFT code holds a lanthanide's 4f shell in the core, it uses pslibrary's PAW files with an added f projector. That projector was set by agreement with VASP, so a repeat in VASP isn't wholly independent. "}, "run_times": ["melt and quench of 2 cells with the learned potential PET-MAD, 64 runs (166 atoms): 2,433 to 7,972 s each on 4 vCPUs (AMD EPYC, Intel Xeon).", "r²SCAN relaxation in our DFT code, 128 runs (166 atoms): 126 to 1,040 s each on 16 vCPUs (AMD EPYC, Intel Xeon).", "HSE06 single point in our DFT code, 4 runs (166 atoms): 474 to 921 s each on 16 vCPUs (AMD EPYC)."]}